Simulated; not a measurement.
{"formula": "TbS2", "space_group": "P2_1/c", "property": "Seebeck coefficient against doping and temperature", "of": {"carriers": "holes"}, "method": {"name": "Boltzmann equation at a constant relaxation time, on HSE06's bands without spin–orbit coupling, as our own script fitted them to its levels and r²SCAN's", "program": "Our DFT code and BoltzTraP2 26.3.1", "known_error": "In our tests on 16 doped crystals with gaps under 1 eV in r²SCAN, it missed 66 measured coefficients by 20 μV/K in the median, and nine in ten by under 70. Those tests were with spin–orbit coupling."}, "notes": ["BoltzTraP2 interpolated the bands from 764 k-points that symmetry leaves distinct, and misses further points near the edges by about 3 meV.", "Each mass is that of one parabolic band with as many holes and the same conductivity or Seebeck coefficient. Those are of the holes alone, and count the undoped crystal's own among them.", "While one sign of carrier conducts, the coefficient depends on how the relaxation time changes with energy, and not on its length. The second set of values has scattering in proportion to the density of states, which in doped crystals missed measurements by more, nearly always falling short, and sometimes had the wrong sign.", "The highest power factor is sought among the dopings of 10¹⁷ to 10²¹ per cm³ that give the coefficient the carriers' own sign, and leave the Fermi level within 0.5 eV of the gap.", "Doping only moves the Fermi level in the static crystal's bands, which is crude at 10²¹ per cm³. Phonon drag and polarons are left out, and whether the crystal can be so doped or so heated isn't calculated.", "The remaining notes are on the crystal's structure and ground state.", "Tb is calculated as trivalent, with its 4f electrons held in the core, so their moment and levels are left out. Its PAW file is pslibrary's, regenerated with an added f projector that was set by agreement with VASP."], "caution": "Some of these results are doubtful; see the notes after them.", "values": {"net_doping_per_cm3": [1e+18, 1e+19, 1e+20, 1e+21], "seebeck_coefficient_microvolt_per_K": {"300 K": [576, 378, 186, 32], "600 K": [642, 443, 246, 63], "900 K": [657, 477, 279, 88]}, "seebeck_coefficient_with_scattering_by_density_of_states_microvolt_per_K": {"300 K": [544, 348, 170, 27], "600 K": [628, 430, 235, 56], "900 K": [532, 465, 269, 79]}, "seebeck_coefficient_by_axis_microvolt_per_K": {"best conducting": {"300 K": [577, 379, 185, 31], "600 K": [641, 442, 245, 60], "900 K": [662, 476, 277, 84]}, "second": {"300 K": [576, 379, 188, 34], "600 K": [644, 445, 248, 69], "900 K": [659, 482, 284, 96]}, "third": {"300 K": [523, 325, 133, 37], "600 K": [589, 392, 196, 76], "900 K": [130, 440, 254, 132]}}, "conductivity_over_relaxation_time_1e18_per_ohm_m_s": {"300 K": [0.078, 0.78, 7.7, 70], "600 K": [0.076, 0.76, 7.5, 69], "900 K": [0.075, 0.73, 7.3, 67]}, "conductivity_over_relaxation_time_by_axis_1e18_per_ohm_m_s": {"best conducting": {"300 K": [0.16, 1.6, 15, 140], "600 K": [0.15, 1.5, 15, 140], "900 K": [0.15, 1.5, 14, 130]}, "second": {"300 K": [0.076, 0.76, 7.5, 70], "600 K": [0.075, 0.75, 7.4, 70], "900 K": [0.075, 0.73, 7.3, 70]}, "third": {"300 K": [0.0022, 0.021, 0.17, 0.64], "600 K": [0.0014, 0.014, 0.12, 0.69], "900 K": [0.0016, 0.011, 0.1, 0.78]}}, "undoped_seebeck_coefficient_microvolt_per_K": {"600 K": 74, "900 K": 69}, "undoped_seebeck_coefficient_with_scattering_by_density_of_states_microvolt_per_K": {"600 K": -755, "900 K": -496}, "undoped_seebeck_coefficient_by_axis_microvolt_per_K": {"best conducting": {"600 K": 347, "900 K": 264}, "second": {"600 K": -6, "900 K": 16}, "third": {"600 K": -931, "900 K": -664}}, "undoped_conductivity_over_relaxation_time_1e18_per_ohm_m_s": {"600 K": 0.0003, "900 K": 0.016}, "undoped_conductivity_over_relaxation_time_by_axis_1e18_per_ohm_m_s": {"best conducting": {"600 K": 0.00048, "900 K": 0.025}, "second": {"600 K": 0.00032, "900 K": 0.017}, "third": {"600 K": 0.00011, "900 K": 0.0054}}, "undoped_carriers_of_each_sign_per_cm3": {"600 K": 2000000000000000.0, "900 K": 1e+17}, "fermi_level_below_the_valence_band_top_eV": {"300 K": [-0.11, -0.05, 0.02, 0.22], "600 K": [-0.27, -0.15, -0.02, 0.22], "900 K": [-0.44, -0.26, -0.08, 0.21]}, "conductivity_mass_in_electron_masses": {"300 K": [0.36, 0.36, 0.37, 0.4], "600 K": [0.37, 0.37, 0.37, 0.41], "900 K": [0.39, 0.39, 0.39, 0.42]}, "seebeck_mass_in_electron_masses": {"300 K": [1.9, 1.9, 1.8, 1.1], "600 K": [1.6, 1.6, 1.5, 1.1], "900 K": [1.4, 1.4, 1.3, 1.0]}, "highest_power_factor_over_relaxation_time_1e10_W_per_m_K2_s": {"300 K": 27, "600 K": 53, "900 K": 74}, "doping_at_that_power_factor_per_cm3": {"300 K": 1e+20, "600 K": 2e+20, "900 K": 3e+20}, "seebeck_coefficient_at_that_power_factor_microvolt_per_K": {"300 K": 161, "600 K": 171, "900 K": 174}, "gap_of_these_bands_eV": 1.06}, "structure": {"cell": {"a": 7.911, "b": 3.918, "c": 7.863, "beta": 90.13}, "sites": [["Tb", "4e", 0.2249, 0.2116, 0.3709], ["S", "4e", 0.1315, 0.7385, 0.1256], ["S", "4e", 0.4967, 0.6604, 0.3897]], "relaxed_in": "r²SCAN", "starting_structure": "a calculated one from the Materials Project"}, "ground_state": {"method": "r²SCAN", "program": "our DFT code", "energy_above_hull_meV_per_atom": 0, "magnetic_order_without_4f_moments": "none"}, "notes_on_the_results": {"notes": ["The bands are r²SCAN's, corrected by a fit to HSE06's own levels at 64 k-points. Near the edges the fit misses a point that is left out of it by about 1 meV, on average.", "The bands have a gap of 1.06 eV, against a gap of 0.63 eV in r²SCAN. The 4f electrons of Tb are held in the core. That leaves out their moments, which would scatter the carriers, and their levels, which may lie in the gap and trap them.", "Within 0.3 eV of their top, the valence bands have maxima at the zone-boundary point k = (0.5, 0.5, −0.5) (one valley, shared by 2 bands). Here k is in the reciprocal axes of the conventional cell. Valleys with a barrier of under 15 meV between them count as one.", "These bands leave out spin–orbit coupling, which our DFT code can't give with the PAW files that we made to hold 4f in the core. It would change the coefficient wherever it splits or moves a band's edge, and may well split the holes', which several bands share. In VASP's r²SCAN, the bands have a gap of 0.64 eV with it, and a gap of 0.65 eV without.", "The undoped crystal's own electrons and holes change the coefficient by 10 μV/K or more up to 10¹⁸ per cm³ at 900 K, and the second set's often at heavier doping and lower temperature too. Those values hang on the gap, and on giving electrons and holes the same relaxation time.", "The undoped values hang on the gap, and the coefficient above all on the assumption that electrons and holes have the same relaxation time. At 600 and 900 K the two sets disagree even in its sign, so the bands alone don't settle it. At 600 K they hold only for a perfect crystal, since a real one's defects can outnumber so few carriers. At 600 K the coefficient can be tens of μV/K off, since the sums count no state over 18 kT from the Fermi level. At 300 K the gap is too wide for the sums to give them.", "The values without an axis are for grains of all orientations side by side. In so low a symmetry the axes are the conductivity's principal ones, which are found anew at each doping and temperature. It can conduct under 5% as well along the third as it does at best, so the coefficient there is of little use, and a few carriers of the other sign can set it.", "The remaining notes are on the crystal's structure and ground state.", "At its size, the gap in r²SCAN is typically 20 to 40% too narrow, by our tests, and can be under half the real one."]}, "run_times": {"this_property": ["Our DFT code, r²SCAN single point with band energies, 3 runs (12 atoms, 72 k-points): from 12 s (bands at 16 k-points) to 36 s (bands at 52 k-points) on 4 vCPUs (Intel Xeon), summing to 73 s.", "Our DFT code, r²SCAN single point with band energies, 3 runs (12 atoms, 72 k-points): from 9 s (bands at 268 k-points) to 17 s (bands at 221 k-points) on 16 vCPUs, summing to 36 s.", "Gaussian-process model of a hybrid's correction to the bands, 3 runs: 2 s each on 4 vCPUs (Intel Xeon), summing to 6 s.", "Our DFT code, HSE06 single point with band energies, 2 runs (12 atoms, 36 k-points, light settings): 4.2 min (bands at 28 k-points) and 4.4 min (bands at 20 k-points) on 16 vCPUs (AMD EPYC).", "BoltzTraP2, band interpolation and Boltzmann transport (12 atoms, 3 bands, 764 irreducible k-points): 22 s on 4 vCPUs (Intel Xeon).", "BoltzTraP2, band interpolation and search for valleys (12 atoms, 3 bands, 764 irreducible k-points): 21 s on 4 vCPUs (Intel Xeon).", "Together these used 2.6 vCPU-hours."]}}